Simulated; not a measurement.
{"material": "amorphous Nb₀.₈Sn₀.₂O₁.₇₅N₀.₄₄ on 4H-SiC", "family": "amorphous insulators on GaN and silicon carbide", "design": {"channel": "4H-SiC", "host": "Nb", "guest": "Sn", "share": 0.2, "nitrogen": 0.2}, "what": "one periodic stack of amorphous Nb₀.₈Sn₀.₂O₁.₇₅N₀.₄₄ and 4H-SiC(0001), with two interfaces", "formula": "Nb24Sn6C120H24N16O60Si120", "method": "Quenched from the melt with the learned potential PET-MAD, and partly relaxed in r²SCAN with the channel's inner planes held. The barriers use this stack's line-up, HSE06 edges for the channel, and dielectric-dependent PBE0 edges for the vibrating glass. The channel is two mirrored halves, whose backs are capped with hydrogen and face each other across a gap.", "check_against_measurements": {"summary": "Barriers for holes were compared with 18 photoemission values from three groups, mostly of simple oxides on GaN. A change of insulator within one group's values was 0.63 eV off, against 1.03 eV for predicting no change, but among the metal oxides alone it was hardly better than predicting no change. Barriers for electrons failed the same check (1.6 eV off, no better than no change), and oxynitrides, the interface's own dipole and the other properties are unchecked.", "properties": {"barrier for holes": {"bar": "missed, with an error in a change of 0.63 eV, where 0.5 was allowed and predicting no change gives 1.03", "least_change_taken_as_resolved": "0.65 eV"}}, "failed": {"barrier for electrons": "an error in a change of 1.63 eV, against a bar of 0.50 and 1.60 for predicting no change"}}, "known_limit": "Against 12 measured cases on GaN and SiC, ten of this method's conduction edges were within about 0.8 eV, as often high as low. MgO's was about 3 eV too low, and that of an oxide of Al and Ti 1.5 eV too high. So a change in the barrier for electrons between insulators was no better than predicting none.", "caveats": ["By our own rule, a cell is partly crystallised if its cations' strongest Bragg peak is over half a perfect crystal's. Glassy ones have 0.15 to 0.4 of it, and some lie between.", "The hybrid's gaps of these glasses can miss those of real films by about 2 eV either way. Silica's is 9.9 eV against a measured 8.9 (Afanas'ev and Stesmans, 2000), and MgO's barriers on GaN are 2.3 eV for holes and 0.1 for electrons, against a measured 1.2 and 2.8 (Supardan and colleagues, 2019)."], "quench_ps": 13.8, "partly_crystallised": false, "strongest_bragg_peak_of_the_cations": 0.319, "barriers_ev": {"electrons": -0.598, "holes": 1.242}, "r2scan_gap_at_one_k_point_ev": 0.015, "largest_force_left_ev_angstrom": 0.218, "structure_from_learned_potential": {"lattice_angstrom": [[9.228, 5.328, 0.0], [-9.228, 5.328, 0.0], [0.0, 0.0, 45.681]], "sites_fractional": [["Si", 0.9992, 0.5005, 0.6001], ["Si", 0.1687, 0.8377, 0.6005], ["Si", 0.9987, 0.9998, 0.6003], ["Si", 0.1619, 0.3341, 0.6016], ["Si", 0.3301, 0.6672, 0.6007], ["Si", 0.3349, 0.1685, 0.6], ["Si", 0.4981, 0.502, 0.5995], ["Si", 0.6662, 0.8326, 0.6006], ["Si", 0.5, 0.0008, 0.6017], ["Si", 0.6656, 0.337, 0.6], ["Si", 0.8359, 0.6689, 0.5996], ["Si", 0.8322, 0.1665, 0.6023], ["C", 0.1646, 0.6681, 0.5863], ["C", 0.3351, 0.0023, 0.5862], ["C", 0.1665, 0.1687, 0.5873], ["C", 0.3294, 0.5001, 0.5865], ["C", 0.4989, 0.8332, 0.5868], ["C", 0.4986, 0.3348, 0.5856], ["C", 0.6677, 0.6676, 0.5862], ["C", 0.8327, 0.0012, 0.5866], ["C", 0.6666, 0.168, 0.5872], ["C", 0.8343, 0.5014, 0.5857], ["C", 0.0014, 0.8354, 0.5857], ["C", 0.9969, 0.3329, 0.5866], ["Si", 0.1662, 0.667, 0.5452], ["Si", 0.3339, 0.0004, 0.5452], ["Si", 0.1666, 0.1672, 0.5455], ["Si", 0.3321, 0.4998, 0.5453], ["Si", 0.4997, 0.8333, 0.5455], ["Si", 0.4996, 0.3333, 0.5448], ["Si", 0.667, 0.667, 0.5451], ["Si", 0.8331, 0.0005, 0.5454], ["Si", 0.6668, 0.1667, 0.5457], ["Si", 0.8337, 0.5001, 0.5449], ["Si", 0.0003, 0.8337, 0.5449], ["Si", 0.9991, 0.3329, 0.5454], ["C", 0.1667, 0.5, 0.5311], ["C", 0.3333, 0.8333, 0.5311], ["C", 0.1667, 1.0, 0.5311], ["C", 0.3333, 0.3333, 0.5311], ["C", 0.5, 0.6667, 0.5311], ["C", 0.5, 0.1667, 0.5311], ["C", 0.6667, 0.5, 0.5311], ["C", 0.8333, 0.8333, 0.5311], ["C", 0.6667, 1.0, 0.5311], ["C", 0.8333, 0.3333, 0.5311], ["C", 0.0, 0.6667, 0.5311], ["C", 0.0, 0.1667, 0.5311], ["Si", 0.1667, 0.5, 0.4897], ["Si", 0.3333, 0.8333, 0.4897], ["Si", 0.1667, 1.0, 0.4897], ["Si", 0.3333, 0.3333, 0.4897], ["Si", 0.5, 0.6667, 0.4897], ["Si", 0.5, 0.1667, 0.4897], ["Si", 0.6667, 0.5, 0.4897], ["Si", 0.8333, 0.8333, 0.4897], ["Si", 0.6667, 1.0, 0.4897], ["Si", 0.8333, 0.3333, 0.4897], ["Si", 0.0, 0.6667, 0.4897], ["Si", 0.0, 0.1667, 0.4897], ["C", 0.1667, 0.6667, 0.4759], ["C", 0.3333, 0.0, 0.4759], ["C", 0.1667, 0.1667, 0.4759], ["C", 0.3333, 0.5, 0.4759], ["C", 0.5, 0.8333, 0.4759], ["C", 0.5, 0.3333, 0.4759], ["C", 0.6667, 0.6667, 0.4759], ["C", 0.8333, 0.0, 0.4759], ["C", 0.6667, 0.1667, 0.4759], ["C", 0.8333, 0.5, 0.4759], ["C", 0.0, 0.8333, 0.4759], ["C", 0.0, 0.3333, 0.4759], ["Si", 0.1667, 0.6667, 0.4345], ["Si", 0.3333, 0.0, 0.4345], ["Si", 0.1667, 0.1667, 0.4345], ["Si", 0.3333, 0.5, 0.4345], ["Si", 0.5, 0.8333, 0.4345], ["Si", 0.5, 0.3333, 0.4345], ["Si", 0.6667, 0.6667, 0.4345], ["Si", 0.8333, 0.0, 0.4345], ["Si", 0.6667, 0.1667, 0.4345], ["Si", 0.8333, 0.5, 0.4345], ["Si", 0.0, 0.8333, 0.4345], ["Si", 0.0, 0.3333, 0.4345], ["C", 1.0, 0.5, 0.4209], ["C", 0.1667, 0.8333, 0.4209], ["C", 0.0, 0.0, 0.4209], ["C", 0.1667, 0.3333, 0.4209], ["C", 0.3333, 0.6667, 0.4209], ["C", 0.3333, 0.1667, 0.4209], ["C", 0.5, 0.5, 0.4209], ["C", 0.6667, 0.8333, 0.4209], ["C", 0.5, 1.0, 0.4209], ["C", 0.6667, 0.3333, 0.4209], ["C", 0.8333, 0.6667, 0.4209], ["C", 0.8333, 0.1667, 0.4209], ["Si", 1.0, 0.5, 0.3794], ["Si", 0.1667, 0.8333, 0.3794], ["Si", 0.0, 0.0, 0.3794], ["Si", 0.1667, 0.3333, 0.3794], ["Si", 0.3333, 0.6667, 0.3794], ["Si", 0.3333, 0.1667, 0.3794], ["Si", 0.5, 0.5, 0.3794], ["Si", 0.6667, 0.8333, 0.3794], ["Si", 0.5, 1.0, 0.3794], ["Si", 0.6667, 0.3333, 0.3794], ["Si", 0.8333, 0.6667, 0.3794], ["Si", 0.8333, 0.1667, 0.3794], ["C", 0.1667, 0.6667, 0.3656], ["C", 0.3333, 0.0, 0.3656], ["C", 0.1667, 0.1667, 0.3656], ["C", 0.3333, 0.5, 0.3656], ["C", 0.5, 0.8333, 0.3656], ["C", 0.5, 0.3333, 0.3656], ["C", 0.6667, 0.6667, 0.3656], ["C", 0.8333, 0.0, 0.3656], ["C", 0.6667, 0.1667, 0.3656], ["C", 0.8333, 0.5, 0.3656], ["C", 0.0, 0.8333, 0.3656], ["C", 0.0, 0.3333, 0.3656], ["H", 0.1667, 0.6667, 0.3422], ["H", 0.3333, 0.0, 0.3422], ["H", 0.1667, 0.1667, 0.3422], ["H", 0.3333, 0.5, 0.3422], ["H", 0.5, 0.8333, 0.3422], ["H", 0.5, 0.3333, 0.3422], ["H", 0.6667, 0.6667, 0.3422], ["H", 0.8333, 0.0, 0.3422], ["H", 0.6667, 0.1667, 0.3422], ["H", 0.8333, 0.5, 0.3422], ["H", 0.0, 0.8333, 0.3422], ["H", 0.0, 0.3333, 0.3422], ["Si", 0.0063, 0.4985, 0.9983], ["Si", 0.1667, 0.8294, 0.0001], ["Si", 0.0049, 0.9971, 0.9985], ["Si", 0.163, 0.3281, 0.9991], ["Si", 0.3339, 0.6687, 0.9997], ["Si", 0.3346, 0.1684, 0.9999], ["Si", 0.5016, 0.5012, 0.002], ["Si", 0.6665, 0.8336, 0.9997], ["Si", 0.5049, 0.0039, 0.9993], ["Si", 0.6673, 0.3342, 0.0002], ["Si", 0.8352, 0.6689, 0.9991], ["Si", 0.8335, 0.1675, 0.9999], ["C", 0.1668, 0.6647, 0.0144], ["C", 0.3347, 0.9998, 0.0128], ["C", 0.1673, 0.1658, 0.0137], ["C", 0.3312, 0.4982, 0.0132], ["C", 0.5017, 0.8356, 0.0136], ["C", 0.5019, 0.334, 0.0147], ["C", 0.6686, 0.6684, 0.0145], ["C", 0.836, 0.0004, 0.0125], ["C", 0.6688, 0.1691, 0.0144], ["C", 0.8371, 0.5007, 0.0121], ["C", 0.0014, 0.8316, 0.0142], ["C", 0.0002, 0.3321, 0.0138], ["Si", 0.1662, 0.666, 0.055], ["Si", 0.3335, 0.9998, 0.0545], ["Si", 0.1665, 0.1664, 0.0547], ["Si", 0.3322, 0.4994, 0.0547], ["Si", 0.5002, 0.8339, 0.0547], ["Si", 0.5003, 0.3332, 0.0554], ["Si", 0.6675, 0.6674, 0.0552], ["Si", 0.8341, 0.0001, 0.0543], ["Si", 0.667, 0.1671, 0.0551], ["Si", 0.8345, 0.5004, 0.0542], ["Si", 0.0001, 0.833, 0.0549], ["Si", 0.0001, 0.3333, 0.0548], ["C", 0.1667, 0.5, 0.0688], ["C", 0.3333, 0.8333, 0.0688], ["C", 0.1667, 1.0, 0.0688], ["C", 0.3333, 0.3333, 0.0688], ["C", 0.5, 0.6667, 0.0688], ["C", 0.5, 0.1667, 0.0688], ["C", 0.6667, 0.5, 0.0688], ["C", 0.8333, 0.8333, 0.0688], ["C", 0.6667, 1.0, 0.0688], ["C", 0.8333, 0.3333, 0.0688], ["C", 0.0, 0.6667, 0.0688], ["C", 0.0, 0.1667, 0.0688], ["Si", 0.1667, 0.5, 0.1102], ["Si", 0.3333, 0.8333, 0.1102], ["Si", 0.1667, 1.0, 0.1102], ["Si", 0.3333, 0.3333, 0.1102], ["Si", 0.5, 0.6667, 0.1102], ["Si", 0.5, 0.1667, 0.1102], ["Si", 0.6667, 0.5, 0.1102], ["Si", 0.8333, 0.8333, 0.1102], ["Si", 0.6667, 1.0, 0.1102], ["Si", 0.8333, 0.3333, 0.1102], ["Si", 0.0, 0.6667, 0.1102], ["Si", 0.0, 0.1667, 0.1102], ["C", 0.1667, 0.6667, 0.124], ["C", 0.3333, 0.0, 0.124], ["C", 0.1667, 0.1667, 0.124], ["C", 0.3333, 0.5, 0.124], ["C", 0.5, 0.8333, 0.124], ["C", 0.5, 0.3333, 0.124], ["C", 0.6667, 0.6667, 0.124], ["C", 0.8333, 0.0, 0.124], ["C", 0.6667, 0.1667, 0.124], ["C", 0.8333, 0.5, 0.124], ["C", 0.0, 0.8333, 0.124], ["C", 0.0, 0.3333, 0.124], ["Si", 0.1667, 0.6667, 0.1654], ["Si", 0.3333, 0.0, 0.1654], ["Si", 0.1667, 0.1667, 0.1654], ["Si", 0.3333, 0.5, 0.1654], ["Si", 0.5, 0.8333, 0.1654], ["Si", 0.5, 0.3333, 0.1654], ["Si", 0.6667, 0.6667, 0.1654], ["Si", 0.8333, 0.0, 0.1654], ["Si", 0.6667, 0.1667, 0.1654], ["Si", 0.8333, 0.5, 0.1654], ["Si", 0.0, 0.8333, 0.1654], ["Si", 0.0, 0.3333, 0.1654], ["C", 1.0, 0.5, 0.179], ["C", 0.1667, 0.8333, 0.179], ["C", 0.0, 0.0, 0.179], ["C", 0.1667, 0.3333, 0.179], ["C", 0.3333, 0.6667, 0.179], ["C", 0.3333, 0.1667, 0.179], ["C", 0.5, 0.5, 0.179], ["C", 0.6667, 0.8333, 0.179], ["C", 0.5, 1.0, 0.179], ["C", 0.6667, 0.3333, 0.179], ["C", 0.8333, 0.6667, 0.179], ["C", 0.8333, 0.1667, 0.179], ["Si", 1.0, 0.5, 0.2205], ["Si", 0.1667, 0.8333, 0.2205], ["Si", 0.0, 0.0, 0.2205], ["Si", 0.1667, 0.3333, 0.2205], ["Si", 0.3333, 0.6667, 0.2205], ["Si", 0.3333, 0.1667, 0.2205], ["Si", 0.5, 0.5, 0.2205], ["Si", 0.6667, 0.8333, 0.2205], ["Si", 0.5, 1.0, 0.2205], ["Si", 0.6667, 0.3333, 0.2205], ["Si", 0.8333, 0.6667, 0.2205], ["Si", 0.8333, 0.1667, 0.2205], ["C", 0.1667, 0.6667, 0.2343], ["C", 0.3333, 0.0, 0.2343], ["C", 0.1667, 0.1667, 0.2343], ["C", 0.3333, 0.5, 0.2343], ["C", 0.5, 0.8333, 0.2343], ["C", 0.5, 0.3333, 0.2343], ["C", 0.6667, 0.6667, 0.2343], ["C", 0.8333, 0.0, 0.2343], ["C", 0.6667, 0.1667, 0.2343], ["C", 0.8333, 0.5, 0.2343], ["C", 0.0, 0.8333, 0.2343], ["C", 0.0, 0.3333, 0.2343], ["H", 0.1667, 0.6667, 0.2577], ["H", 0.3333, 0.0, 0.2577], ["H", 0.1667, 0.1667, 0.2577], ["H", 0.3333, 0.5, 0.2577], ["H", 0.5, 0.8333, 0.2577], ["H", 0.5, 0.3333, 0.2577], ["H", 0.6667, 0.6667, 0.2577], ["H", 0.8333, 0.0, 0.2577], ["H", 0.6667, 0.1667, 0.2577], ["H", 0.8333, 0.5, 0.2577], ["H", 0.0, 0.8333, 0.2577], ["H", 0.0, 0.3333, 0.2577], ["Nb", 0.7769, 0.7398, 0.7891], ["O", 0.8549, 0.6746, 0.6352], ["O", 0.6427, 0.8658, 0.6985], ["N", 0.18, 0.8554, 0.638], ["O", 0.4518, 0.214, 0.7935], ["Nb", 0.698, 0.2955, 0.778], ["O", 0.3361, 0.2996, 0.9056], ["O", 0.1574, 0.8109, 0.9646], ["O", 0.1326, 0.1605, 0.8081], ["Nb", 0.9918, 0.3082, 0.667], ["O", 0.6556, 0.3287, 0.9637], ["O", 0.0101, 0.673, 0.6788], ["O", 0.3388, 0.2868, 0.7383], ["O", 0.1711, 0.1039, 0.8625], ["Sn", 0.6577, 0.9814, 0.6602], ["O", 0.0192, 0.9842, 0.9638], ["O", 0.0219, 0.2125, 0.6971], ["O", 0.5252, 0.2076, 0.9148], ["O", 0.3224, 0.8298, 0.6871], ["O", 0.6071, 0.141, 0.7452], ["N", 0.0344, 0.6862, 0.9164], ["O", 0.4814, 0.1946, 0.6866], ["N", 0.6714, 0.3668, 0.6366], ["Nb", 0.8174, 0.5033, 0.6627], ["O", 0.0987, 0.2213, 0.7582], ["O", 0.8279, 0.1802, 0.9641], ["O", 0.1982, 0.9964, 0.9133], ["O", 0.9985, 0.498, 0.6367], ["Sn", 0.7247, 0.6617, 0.717], ["Nb", 0.6729, 0.1749, 0.9361], ["Sn", 0.3215, 0.9015, 0.7692], ["Nb", 0.0352, 0.3327, 0.9305], ["O", 0.5335, 0.0319, 0.9642], ["Nb", 0.3231, 0.1197, 0.8869], ["O", 0.6506, 0.0233, 0.9101], ["Sn", 0.4811, 0.3564, 0.6611], ["O", 0.5123, 0.5066, 0.9665], ["O", 0.8953, 0.6553, 0.7359], ["Nb", 0.3325, 0.9922, 0.6655], ["N", 0.8995, 0.3965, 0.7724], ["Nb", 0.5006, 0.8901, 0.887], ["N", 0.4971, 0.9998, 0.639], ["Nb", 0.6471, 0.974, 0.7316], ["O", 0.5735, 0.9482, 0.8491], ["O", 0.1365, 0.3293, 0.637], ["Nb", 0.2702, 0.2001, 0.7743], ["O", 0.3082, 0.66, 0.636], ["Nb", 0.1822, 0.6668, 0.934], ["N", 0.1768, 0.9979, 0.686], ["Nb", 0.2181, 0.3527, 0.717], ["Nb", 0.4945, 0.0643, 0.8305], ["O", 0.9375, 0.2035, 0.8293], ["N", 0.8384, 0.3634, 0.6888], ["O", 0.2176, 0.4014, 0.8598], ["N", 0.1512, 0.4943, 0.6883], ["Nb", 0.6571, 0.2807, 0.71], ["Nb", 0.1834, 0.6554, 0.6676], ["O", 0.0277, 0.493, 0.9626], ["Nb", 0.3891, 0.4969, 0.8881], ["O", 0.3271, 0.6781, 0.9649], ["O", 0.2226, 0.0112, 0.7619], ["Nb", 0.6987, 0.706, 0.9379], ["Sn", 0.4853, 0.3427, 0.9401], ["O", 0.6606, 0.3902, 0.7444], ["O", 0.3477, 0.1719, 0.6361], ["O", 0.9312, 0.6933, 0.7945], ["O", 0.4816, 0.4761, 0.8569], ["O", 0.3415, 0.1829, 0.9649], ["N", 0.8583, 0.9341, 0.7995], ["O", 0.3959, 0.9964, 0.8727], ["O", 0.6672, 0.8307, 0.6359], ["N", 0.6553, 0.7186, 0.7537], ["O", 0.5613, 0.53, 0.9143], ["N", 0.8361, 0.1633, 0.6404], ["O", 0.8115, 0.0656, 0.7546], ["O", 0.9974, 0.9876, 0.6357], ["O", 0.8484, 0.3146, 0.9187], ["N", 0.6636, 0.488, 0.6896], ["O", 0.3842, 0.4048, 0.7949], ["O", 0.49, 0.5046, 0.6345], ["Nb", 0.015, 0.8682, 0.6657], ["O", 0.3044, 0.5215, 0.7379], ["N", 0.8321, 0.6815, 0.9615], ["Nb", 0.0754, 0.2137, 0.8571], ["O", 0.0109, 0.2059, 0.8958], ["O", 0.6565, 0.0949, 0.6976], ["N", 0.345, 0.9202, 0.812], ["O", 0.1381, 0.3092, 0.9635], ["Nb", 0.9479, 0.1283, 0.79], ["Nb", 0.0126, 0.8372, 0.9329], ["O", 0.6608, 0.1397, 0.8044], ["O", 0.4686, 0.2322, 0.8486], ["N", 0.8467, 0.8224, 0.913], ["Nb", 0.5181, 0.3973, 0.8206], ["O", 0.6589, 0.825, 0.9639], ["O", 0.8606, 0.8192, 0.6916], ["O", 0.6984, 0.4256, 0.8082], ["N", 0.1917, 0.4945, 0.9142], ["O", 0.3384, 0.8121, 0.9124], ["Nb", 0.976, 0.5997, 0.7647], ["O", 0.3341, 0.3723, 0.6863], ["Sn", 0.4241, 0.6321, 0.7742], ["O", 0.4677, 0.8592, 0.7516], ["O", 0.1744, 0.6969, 0.7608], ["O", 0.4869, 0.7035, 0.8882], ["O", 0.6348, 0.6265, 0.8149]]}, "structure_after_r2scan": {"lattice_angstrom": [[9.228, 5.328, 0.0], [-9.228, 5.328, 0.0], [0.0, 0.0, 45.681]], "sites_fractional": [["Si", 0.0019, 0.5005, 0.6], ["Si", 0.1711, 0.8367, 0.6004], ["Si", 0.0013, 0.9993, 0.6001], ["Si", 0.1642, 0.3329, 0.6009], ["Si", 0.3325, 0.6664, 0.6004], ["Si", 0.338, 0.1679, 0.6001], ["Si", 0.4998, 0.5008, 0.5997], ["Si", 0.6682, 0.8306, 0.6001], ["Si", 0.5033, 0.9996, 0.6017], ["Si", 0.6692, 0.3382, 0.6001], ["Si", 0.8382, 0.6686, 0.5997], ["Si", 0.8345, 0.1654, 0.6021], ["C", 0.1665, 0.6672, 0.5862], ["C", 0.3369, 0.0011, 0.5863], ["C", 0.1686, 0.1674, 0.5872], ["C", 0.3311, 0.4991, 0.5865], ["C", 0.5007, 0.8318, 0.5866], ["C", 0.5004, 0.334, 0.5856], ["C", 0.6688, 0.6654, 0.5863], ["C", 0.834, 0.9992, 0.5864], ["C", 0.6679, 0.1679, 0.5871], ["C", 0.8366, 0.5015, 0.5858], ["C", 0.0029, 0.8345, 0.5857], ["C", 0.998, 0.3322, 0.5865], ["Si", 0.1666, 0.6671, 0.5451], ["Si", 0.3345, 0.0004, 0.5451], ["Si", 0.1674, 0.1672, 0.5454], ["Si", 0.3329, 0.5, 0.5452], ["Si", 0.5001, 0.8333, 0.5453], ["Si", 0.5003, 0.3335, 0.5448], ["Si", 0.6674, 0.6668, 0.545], ["Si", 0.8337, 0.0005, 0.5452], ["Si", 0.6673, 0.167, 0.5455], ["Si", 0.8343, 0.5005, 0.5448], ["Si", 0.0009, 0.8337, 0.5449], ["Si", 0.9994, 0.333, 0.5452], ["C", 0.1667, 0.5, 0.5311], ["C", 0.3333, 0.8333, 0.5311], ["C", 0.1667, 1.0, 0.5311], ["C", 0.3333, 0.3333, 0.5311], ["C", 0.5, 0.6667, 0.5311], ["C", 0.5, 0.1667, 0.5311], ["C", 0.6667, 0.5, 0.5311], ["C", 0.8333, 0.8333, 0.5311], ["C", 0.6667, 1.0, 0.5311], ["C", 0.8333, 0.3333, 0.5311], ["C", 0.0, 0.6667, 0.5311], ["C", 0.0, 0.1667, 0.5311], ["Si", 0.1667, 0.5, 0.4897], ["Si", 0.3333, 0.8333, 0.4897], ["Si", 0.1667, 1.0, 0.4897], ["Si", 0.3333, 0.3333, 0.4897], ["Si", 0.5, 0.6667, 0.4897], ["Si", 0.5, 0.1667, 0.4897], ["Si", 0.6667, 0.5, 0.4897], ["Si", 0.8333, 0.8333, 0.4897], ["Si", 0.6667, 1.0, 0.4897], ["Si", 0.8333, 0.3333, 0.4897], ["Si", 0.0, 0.6667, 0.4897], ["Si", 0.0, 0.1667, 0.4897], ["C", 0.1667, 0.6667, 0.4759], ["C", 0.3333, 0.0, 0.4759], ["C", 0.1667, 0.1667, 0.4759], ["C", 0.3333, 0.5, 0.4759], ["C", 0.5, 0.8333, 0.4759], ["C", 0.5, 0.3333, 0.4759], ["C", 0.6667, 0.6667, 0.4759], ["C", 0.8333, 0.0, 0.4759], ["C", 0.6667, 0.1667, 0.4759], ["C", 0.8333, 0.5, 0.4759], ["C", 0.0, 0.8333, 0.4759], ["C", 0.0, 0.3333, 0.4759], ["Si", 0.1667, 0.6667, 0.4345], ["Si", 0.3333, 0.0, 0.4345], ["Si", 0.1667, 0.1667, 0.4345], ["Si", 0.3333, 0.5, 0.4345], ["Si", 0.5, 0.8333, 0.4345], ["Si", 0.5, 0.3333, 0.4345], ["Si", 0.6667, 0.6667, 0.4345], ["Si", 0.8333, 0.0, 0.4345], ["Si", 0.6667, 0.1667, 0.4345], ["Si", 0.8333, 0.5, 0.4345], ["Si", 0.0, 0.8333, 0.4345], ["Si", 0.0, 0.3333, 0.4345], ["C", 1.0, 0.5, 0.4209], ["C", 0.1667, 0.8333, 0.4209], ["C", 0.0, 0.0, 0.4209], ["C", 0.1667, 0.3333, 0.4209], ["C", 0.3333, 0.6667, 0.4209], ["C", 0.3333, 0.1667, 0.4209], ["C", 0.5, 0.5, 0.4209], ["C", 0.6667, 0.8333, 0.4209], ["C", 0.5, 1.0, 0.4209], ["C", 0.6667, 0.3333, 0.4209], ["C", 0.8333, 0.6667, 0.4209], ["C", 0.8333, 0.1667, 0.4209], ["Si", 1.0, 0.5, 0.3794], ["Si", 0.1667, 0.8333, 0.3794], ["Si", 0.0, 0.0, 0.3794], ["Si", 0.1667, 0.3333, 0.3794], ["Si", 0.3333, 0.6667, 0.3794], ["Si", 0.3333, 0.1667, 0.3794], ["Si", 0.5, 0.5, 0.3794], ["Si", 0.6667, 0.8333, 0.3794], ["Si", 0.5, 1.0, 0.3794], ["Si", 0.6667, 0.3333, 0.3794], ["Si", 0.8333, 0.6667, 0.3794], ["Si", 0.8333, 0.1667, 0.3794], ["C", 0.1667, 0.6667, 0.3656], ["C", 0.3333, 0.0, 0.3656], ["C", 0.1667, 0.1667, 0.3656], ["C", 0.3333, 0.5, 0.3656], ["C", 0.5, 0.8333, 0.3656], ["C", 0.5, 0.3333, 0.3656], ["C", 0.6667, 0.6667, 0.3656], ["C", 0.8333, 0.0, 0.3656], ["C", 0.6667, 0.1667, 0.3656], ["C", 0.8333, 0.5, 0.3656], ["C", 0.0, 0.8333, 0.3656], ["C", 0.0, 0.3333, 0.3656], ["H", 0.1667, 0.6667, 0.3422], ["H", 0.3333, 0.0, 0.3422], ["H", 0.1667, 0.1667, 0.3422], ["H", 0.3333, 0.5, 0.3422], ["H", 0.5, 0.8333, 0.3422], ["H", 0.5, 0.3333, 0.3422], ["H", 0.6667, 0.6667, 0.3422], ["H", 0.8333, 0.0, 0.3422], ["H", 0.6667, 0.1667, 0.3422], ["H", 0.8333, 0.5, 0.3422], ["H", 0.0, 0.8333, 0.3422], ["H", 0.0, 0.3333, 0.3422], ["Si", 0.0017, 0.4981, 0.9991], ["Si", 0.1646, 0.8304, 1.0], ["Si", 0.0032, 0.9985, 0.9988], ["Si", 0.1616, 0.3293, 0.9992], ["Si", 0.3307, 0.6682, 0.9993], ["Si", 0.332, 0.1683, 0.9997], ["Si", 0.499, 0.5009, 0.0011], ["Si", 0.6633, 0.832, 0.9995], ["Si", 0.5019, 0.0018, 0.9995], ["Si", 0.6643, 0.3321, 0.9998], ["Si", 0.8333, 0.6693, 0.9993], ["Si", 0.8305, 0.1658, 0.9998], ["C", 0.1637, 0.6644, 0.0144], ["C", 0.3324, 0.9995, 0.0127], ["C", 0.1653, 0.1659, 0.0138], ["C", 0.3298, 0.4985, 0.0129], ["C", 0.4985, 0.8336, 0.0135], ["C", 0.4994, 0.3335, 0.0141], ["C", 0.6654, 0.6669, 0.0141], ["C", 0.8328, 0.9988, 0.0124], ["C", 0.6659, 0.1674, 0.0142], ["C", 0.8329, 0.4994, 0.0121], ["C", 0.9992, 0.8316, 0.0143], ["C", 0.997, 0.3309, 0.0138], ["Si", 0.1662, 0.6664, 0.055], ["Si", 0.3334, 0.0001, 0.0544], ["Si", 0.1666, 0.1668, 0.0548], ["Si", 0.3325, 0.4998, 0.0545], ["Si", 0.5, 0.8337, 0.0547], ["Si", 0.5002, 0.3335, 0.0551], ["Si", 0.6671, 0.6673, 0.055], ["Si", 0.8337, 0.0001, 0.0543], ["Si", 0.6669, 0.1672, 0.0551], ["Si", 0.8338, 0.5003, 0.0543], ["Si", 0.0001, 0.8332, 0.055], ["Si", 0.9998, 0.3332, 0.0548], ["C", 0.1667, 0.5, 0.0688], ["C", 0.3333, 0.8333, 0.0688], ["C", 0.1667, 1.0, 0.0688], ["C", 0.3333, 0.3333, 0.0688], ["C", 0.5, 0.6667, 0.0688], ["C", 0.5, 0.1667, 0.0688], ["C", 0.6667, 0.5, 0.0688], ["C", 0.8333, 0.8333, 0.0688], ["C", 0.6667, 1.0, 0.0688], ["C", 0.8333, 0.3333, 0.0688], ["C", 0.0, 0.6667, 0.0688], ["C", 0.0, 0.1667, 0.0688], ["Si", 0.1667, 0.5, 0.1102], ["Si", 0.3333, 0.8333, 0.1102], ["Si", 0.1667, 1.0, 0.1102], ["Si", 0.3333, 0.3333, 0.1102], ["Si", 0.5, 0.6667, 0.1102], ["Si", 0.5, 0.1667, 0.1102], ["Si", 0.6667, 0.5, 0.1102], ["Si", 0.8333, 0.8333, 0.1102], ["Si", 0.6667, 1.0, 0.1102], ["Si", 0.8333, 0.3333, 0.1102], ["Si", 0.0, 0.6667, 0.1102], ["Si", 0.0, 0.1667, 0.1102], ["C", 0.1667, 0.6667, 0.124], ["C", 0.3333, 0.0, 0.124], ["C", 0.1667, 0.1667, 0.124], ["C", 0.3333, 0.5, 0.124], ["C", 0.5, 0.8333, 0.124], ["C", 0.5, 0.3333, 0.124], ["C", 0.6667, 0.6667, 0.124], ["C", 0.8333, 0.0, 0.124], ["C", 0.6667, 0.1667, 0.124], ["C", 0.8333, 0.5, 0.124], ["C", 0.0, 0.8333, 0.124], ["C", 0.0, 0.3333, 0.124], ["Si", 0.1667, 0.6667, 0.1654], ["Si", 0.3333, 0.0, 0.1654], ["Si", 0.1667, 0.1667, 0.1654], ["Si", 0.3333, 0.5, 0.1654], ["Si", 0.5, 0.8333, 0.1654], ["Si", 0.5, 0.3333, 0.1654], ["Si", 0.6667, 0.6667, 0.1654], ["Si", 0.8333, 0.0, 0.1654], ["Si", 0.6667, 0.1667, 0.1654], ["Si", 0.8333, 0.5, 0.1654], ["Si", 0.0, 0.8333, 0.1654], ["Si", 0.0, 0.3333, 0.1654], ["C", 1.0, 0.5, 0.179], ["C", 0.1667, 0.8333, 0.179], ["C", 0.0, 0.0, 0.179], ["C", 0.1667, 0.3333, 0.179], ["C", 0.3333, 0.6667, 0.179], ["C", 0.3333, 0.1667, 0.179], ["C", 0.5, 0.5, 0.179], ["C", 0.6667, 0.8333, 0.179], ["C", 0.5, 1.0, 0.179], ["C", 0.6667, 0.3333, 0.179], ["C", 0.8333, 0.6667, 0.179], ["C", 0.8333, 0.1667, 0.179], ["Si", 1.0, 0.5, 0.2205], ["Si", 0.1667, 0.8333, 0.2205], ["Si", 0.0, 0.0, 0.2205], ["Si", 0.1667, 0.3333, 0.2205], ["Si", 0.3333, 0.6667, 0.2205], ["Si", 0.3333, 0.1667, 0.2205], ["Si", 0.5, 0.5, 0.2205], ["Si", 0.6667, 0.8333, 0.2205], ["Si", 0.5, 1.0, 0.2205], ["Si", 0.6667, 0.3333, 0.2205], ["Si", 0.8333, 0.6667, 0.2205], ["Si", 0.8333, 0.1667, 0.2205], ["C", 0.1667, 0.6667, 0.2343], ["C", 0.3333, 0.0, 0.2343], ["C", 0.1667, 0.1667, 0.2343], ["C", 0.3333, 0.5, 0.2343], ["C", 0.5, 0.8333, 0.2343], ["C", 0.5, 0.3333, 0.2343], ["C", 0.6667, 0.6667, 0.2343], ["C", 0.8333, 0.0, 0.2343], ["C", 0.6667, 0.1667, 0.2343], ["C", 0.8333, 0.5, 0.2343], ["C", 0.0, 0.8333, 0.2343], ["C", 0.0, 0.3333, 0.2343], ["H", 0.1667, 0.6667, 0.2577], ["H", 0.3333, 0.0, 0.2577], ["H", 0.1667, 0.1667, 0.2577], ["H", 0.3333, 0.5, 0.2577], ["H", 0.5, 0.8333, 0.2577], ["H", 0.5, 0.3333, 0.2577], ["H", 0.6667, 0.6667, 0.2577], ["H", 0.8333, 0.0, 0.2577], ["H", 0.6667, 0.1667, 0.2577], ["H", 0.8333, 0.5, 0.2577], ["H", 0.0, 0.8333, 0.2577], ["H", 0.0, 0.3333, 0.2577], ["Nb", 0.7951, 0.7289, 0.7812], ["O", 0.8592, 0.6747, 0.6355], ["O", 0.6287, 0.8326, 0.6975], ["N", 0.1832, 0.8505, 0.6382], ["O", 0.4518, 0.1731, 0.7904], ["Nb", 0.7153, 0.2262, 0.7776], ["O", 0.3512, 0.3032, 0.9035], ["O", 0.1529, 0.8136, 0.9645], ["O", 0.1494, 0.1253, 0.801], ["Nb", 0.0022, 0.308, 0.6668], ["O", 0.65, 0.321, 0.9632], ["O", 0.0108, 0.668, 0.6794], ["O", 0.3486, 0.2676, 0.7342], ["O", 0.1748, 0.1091, 0.8621], ["Sn", 0.6635, 0.9732, 0.6601], ["O", 0.0172, 0.9886, 0.964], ["O", 0.0271, 0.2043, 0.6958], ["O", 0.5147, 0.1932, 0.9143], ["O", 0.3237, 0.8254, 0.6868], ["O", 0.592, 0.1115, 0.7436], ["N", 0.0264, 0.691, 0.9163], ["O", 0.4962, 0.1907, 0.6861], ["N", 0.6775, 0.3704, 0.6368], ["Nb", 0.8171, 0.5063, 0.6639], ["O", 0.1054, 0.2035, 0.7536], ["O", 0.821, 0.1734, 0.9638], ["O", 0.1973, 0.9971, 0.9128], ["O", 0.0035, 0.5004, 0.6366], ["Sn", 0.7018, 0.6807, 0.7125], ["Nb", 0.6615, 0.1571, 0.9351], ["Sn", 0.2676, 0.8333, 0.7663], ["Nb", 0.0193, 0.3299, 0.9327], ["O", 0.5263, 0.0216, 0.9641], ["Nb", 0.3273, 0.1109, 0.8866], ["O", 0.6377, 0.0133, 0.907], ["Sn", 0.4884, 0.3533, 0.6612], ["O", 0.5089, 0.5042, 0.9651], ["O", 0.8379, 0.6568, 0.7441], ["Nb", 0.337, 0.9895, 0.6657], ["N", 0.9168, 0.3543, 0.7769], ["Nb", 0.4883, 0.8614, 0.8859], ["N", 0.5048, 0.9979, 0.6392], ["Nb", 0.6301, 0.9366, 0.7344], ["O", 0.5216, 0.8879, 0.8462], ["O", 0.1392, 0.3256, 0.6362], ["Nb", 0.2833, 0.1683, 0.7695], ["O", 0.3128, 0.6599, 0.6358], ["Nb", 0.1697, 0.6624, 0.9344], ["N", 0.1851, 0.9999, 0.6852], ["Nb", 0.2231, 0.3359, 0.7166], ["Nb", 0.4573, 0.0239, 0.828], ["O", 0.9763, 0.1942, 0.829], ["N", 0.8389, 0.3518, 0.6864], ["O", 0.2576, 0.4141, 0.8621], ["N", 0.1543, 0.4885, 0.6871], ["Nb", 0.6693, 0.2563, 0.7093], ["Nb", 0.1851, 0.6516, 0.6667], ["O", 0.0143, 0.4916, 0.9632], ["Nb", 0.445, 0.4931, 0.882], ["O", 0.318, 0.6742, 0.9645], ["O", 0.2247, 0.9822, 0.7538], ["Nb", 0.6944, 0.7005, 0.9381], ["Sn", 0.4866, 0.336, 0.9403], ["O", 0.7322, 0.3792, 0.7444], ["O", 0.3551, 0.1694, 0.6361], ["O", 0.9296, 0.6541, 0.7942], ["O", 0.5441, 0.4818, 0.8516], ["O", 0.3362, 0.1822, 0.9644], ["N", 0.8797, 0.9231, 0.7927], ["O", 0.3896, 0.9843, 0.8712], ["O", 0.6697, 0.8242, 0.6355], ["N", 0.6499, 0.7506, 0.7505], ["O", 0.5911, 0.5152, 0.9131], ["N", 0.8366, 0.1589, 0.64], ["O", 0.7845, 0.0644, 0.761], ["O", 0.0013, 0.9871, 0.6356], ["O", 0.8312, 0.3045, 0.9187], ["N", 0.6649, 0.4956, 0.6899], ["O", 0.3956, 0.3752, 0.79], ["O", 0.4908, 0.4992, 0.6347], ["Nb", 0.0219, 0.8685, 0.6648], ["O", 0.3184, 0.5061, 0.7373], ["N", 0.8317, 0.6857, 0.9616], ["Nb", 0.0935, 0.2264, 0.862], ["O", 0.0096, 0.2037, 0.8982], ["O", 0.677, 0.0745, 0.6993], ["N", 0.3082, 0.8813, 0.8083], ["O", 0.1385, 0.3154, 0.9637], ["Nb", 0.9748, 0.1221, 0.7881], ["Nb", 0.0061, 0.8411, 0.9335], ["O", 0.6474, 0.1028, 0.8103], ["O", 0.4542, 0.2099, 0.8444], ["N", 0.8403, 0.8245, 0.9134], ["Nb", 0.5334, 0.3693, 0.8146], ["O", 0.6517, 0.819, 0.9638], ["O", 0.8729, 0.8245, 0.6915], ["O", 0.7044, 0.3828, 0.8016], ["N", 0.1517, 0.492, 0.9145], ["O", 0.328, 0.7947, 0.9098], ["Nb", 0.9231, 0.5352, 0.764], ["O", 0.3309, 0.3566, 0.6841], ["Sn", 0.4345, 0.612, 0.7745], ["O", 0.4388, 0.8323, 0.7486], ["O", 0.1147, 0.6466, 0.7506], ["O", 0.5039, 0.6887, 0.8915], ["O", 0.6394, 0.5959, 0.8026]]}, "definitions": "The barrier for holes is the channel's valence edge less the insulator's, and that for electrons is the insulator's conduction edge less the channel's. By our own rule, the glass's valence edge passes over one filled level for every 20 anions, which in oxides usually puts it 0.2 to 0.7 eV under the highest, and with nitrogen can put it further. Its conduction edge passes over up to as many empty levels that are spread over fewer than ten atoms.", "run_times": ["r²SCAN and HSE06 on the channel's crystal (8 atoms): 8 s on 16 vCPUs (Intel Xeon).", "melt, quench and vibrations of the glass with PET-MAD, 6 runs (102 atoms): 1,849 to 1,999 s each on 4 vCPUs (AMD EPYC).", "r²SCAN relaxation of the glass in the DFT code, 6 runs (102 atoms): 326 to 977 s each on 16 vCPUs (Intel Xeon).", "levels of the glass in the DFT code, once with HSE06 and twice with dielectric-dependent PBE0, 6 runs (102 atoms): 432 to 887 s each on 16 vCPUs (Intel Xeon).", "melt and quench of the insulator on the channel with PET-MAD, 10 runs (274 atoms): 1,316 to 1,963 s each on 16 vCPUs (AMD EPYC).", "r²SCAN relaxation of the stack in the DFT code, 10 runs (370 atoms): 217 to 728 s each on 16 vCPUs (Intel Xeon)."]}